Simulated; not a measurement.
{"formula": "Nb6GaSb", "space_group": "Pm-3", "property": "optical response and colour of a metal", "method": {"name": "r²SCAN", "program": "dft", "known_error": "In our tests on 21 metals, its reflectance near 633 nm missed the measured one by 4 percentage points in the median, but by 19 to 28 in copper, TiN and AuAl₂, and in an earlier test by 38 in VN."}, "notes": ["The spectrum is that of independent particles, without local fields or spin–orbit coupling. The free electrons' damping isn't calculated, but taken as 0.1 eV. The transitions between bands are smeared by 0.1 eV, and their lifetimes, which would smooth peaks and dips, are left out.", "A reflectance is a flat surface's at normal incidence, and the colour is that of its mirror reflection in daylight. They and ε are means over polarisations. The film is free-standing and has that mean ε, and the sunlight is AM1.5G. The sphere is far smaller than the wavelength, and a value for a range is a mean over photon energy. The dip is the lowest clear local minimum from 390 to 750 nm, and its place is only rough.", "These are the figures of the magnetic order that is given, and can change much with that order. The plasma energy and colour can be far off if the moments are false.", "The lowest plasmon is taken as the first energy at which ε₁ rises through zero with an ε₂ under 2, or under 5 if that zero is sharp. The strongest peak of energy loss can lie far higher. Over 8 eV ε₁ often grazes zero, so the plasmon can be many eV wide, and another zero could have counted. Its energy hasn't been tested against measurement."], "caution": "The crystal's structure or ground state is in some doubt; see the notes after the results.", "values": {"unscreened_plasma_energy_of_free_electrons_eV": 3.44, "lowest_plasmon_eV": 19.48, "interband_onset_eV": null, "reflectance_percent": {"450 nm": 56, "550 nm": 55, "633 nm": 57, "650 nm": 57}, "permittivity_at_633_nm": {"ε1": 1.2, "ε2": 26}, "dip_in_reflectance": {"wavelength_nm": 520, "reflectance_percent": 53}, "interband_ε2": {"0.5 eV": 88, "0.75 eV": 56, "1 eV": 38, "1.25 eV": 40, "1.5 eV": 36, "2 eV": 26, "3 eV": 22, "5 eV": 11}, "colour_CIELAB": {"L*": 79, "a*": 3, "b*": 0, "C*": 3}, "sunlight_absorbed_by_an_opaque_piece_percent": 39, "daylight_through_a_10_nm_film_percent": 19, "absorption_of_a_small_sphere_in_water_um2_per_um3": {"400 to 700 nm": 11, "700 to 1350 nm": 4.0}, "mean_interband_ε2_from_800_to_2500_nm": 48}, "structure": {"cell": {"a": 5.228}, "sites": [["Nb", "6f", 0.2487, 0, 0.5], ["Ga", "1a", 0, 0, 0], ["Sb", "1b", 0.5, 0.5, 0.5]], "relaxed_in": "r²SCAN", "starting_structure": "a calculated one from the Materials Project"}, "ground_state": {"method": "r²SCAN", "program": "dft", "energy_above_hull_meV_per_atom": 43, "magnetic_order": "ferromagnetic", "kind_of_order_is_decided_in_this_method": false}, "notes_on_the_results": {"notes": ["The mean ε₁ first rises through zero at 1.04 eV, but with an ε₂ of 39 that is too damped to count as a plasmon. The lowest zero that is sharp, or has little loss, is the plasmon at 19.48 eV.", "The mean ε₂ of the transitions between bands is already over 1 at 0.3 eV, the lowest energy that is looked at, so no onset is given. A clear window, in which it stays under 1 just above the plasmon, is looked for only where the plasmon lies under 5 eV.", "The absorption of a small sphere of it in water has no strong, clear peak between 0.5 and 5 eV, but rises to 50 μm² per μm³ by 5 eV. The sphere's plasmon needs ε₁ near −3.5 and a small ε₂.", "The remaining notes are on the crystal's structure and ground state.", "The magnetic order is undecided, since the lowest states are too close to rank with confidence. DFT often gives a metal weak moments that the real one lacks, so this one's may not be real."]}, "run_times": {"this_property": ["r²SCAN single point with independent-particle optics (8 atoms, 686 k-points, 127 bands, k·p interpolation between the k-points, spin-polarised): 59 s on 4 vCPUs (AMD EPYC)."]}}